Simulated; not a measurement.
{"material": "P4/nmm CuMnAs(110) on P6/mmm TaB₂(0001)", "family": "joints between two conductors", "design": {"substrate": "TaB2", "film": "CuMnAs", "fit": 1}, "method": "One abrupt interface between two stoichiometric slabs in vacuum, at 0 K, with the film strained to the substrate. Indices are on the axes of each space group's standard setting. Each crystal was relaxed beforehand in r²SCAN+rVV10 in VASP. The learned potential PET-MAD ranked its faces and endings, and with D3 chose the arrangement, and but for magnetic metals and some other magnets set the film's thinning and inner displacements and each slab's far face, which DFT holds as they are. r²SCAN+rVV10 in our DFT code (PAW, 480 eV, dipole correction) relaxed up to 6 Å on each side of the interface, and the same atoms of each slab alone, for up to three pairs of endings. The values are those of the pair with the highest work of separation less the cost of its two cuts, which is the potential's less what the bare slabs gain in DFT.", "check_against_measurements": {"summary": "The works were compared with published values for 30 pairs. The 6 pairs of solid elements, whose values rest on estimated surface energies, were 0.27 J/m² off (root mean square), but the 24 of a metal on a carbide, nitride or boride, mostly measured as liquid drops and then raised by 28% (the median by which the solid metals' calculated surface energies exceed their liquids' measured surface tensions), were 1.3 J/m² too high on average, and their differences hardly beat predicting none (1.15 against 1.26 J/m²). The work functions of 41 faces, nearly all of elements, were 0.31 eV off, and 0.11 eV too low on average. Works between other compounds, and the distance, are unchecked. About a fifth of the library was added after this comparison: most of its magnets, ordered alloys and semimetals, every crystal of over 24 atoms, and those with Pr, Nd or a noble gas.", "properties": {"work of separation": {"bar": "missed, with an error in a change of 1.18 J/m², against a bar of 0.45 and 1.44 for predicting no change", "least_change_taken_as_resolved": "1.45 J/m²"}, "contact potential": {"bar": "missed, with an error in a change of 0.41 eV, against a bar of 0.30 and 0.82 for predicting no change", "least_change_taken_as_resolved": "0.45 eV"}}}, "warnings": ["r²SCAN often makes a magnetic metal's moments too large, as it may CuMnAs's.", "Nothing tests how far the two crystals would react in time, or whether this interface could be grown. Other faces, endings or oxygen contents can give very different values."], "substrate": {"formula": "TaB2", "space_group": "P6/mmm", "lattice_lengths_A": [3.082, 3.082, 3.31], "face": "(0001)", "cells_in_the_ending": 1, "outer_planes_before_relaxing": "Ta, B₂ at 1.7 Å", "on_the_relaxed_bare_face": "each element's outermost atom lies at a depth of 0.0 Å for Ta and 1.5 Å for B", "bare_work_function_eV": 4.91}, "film": {"formula": "CuMnAs", "space_group": "P4/nmm", "lattice_lengths_A": [3.777, 3.777, 6.269], "face": "(110)", "cells_in_the_ending": 1, "outer_planes_before_relaxing": "Cu₂, Mn₂As₂ at 1.3 Å, Cu₂ at 2.7 Å", "on_the_relaxed_bare_face": "each element's outermost atom lies at a depth of 0.0 Å for Cu, 0.9 Å for As and 1.1 Å for Mn", "space_group_note": "The group is that without the spins. The cell was relaxed in a magnetic order of lower symmetry.", "note": "The lattice lengths are the unstrained crystal's, and the bare levels the strained film's.", "bare_work_function_eV": 4.14}, "fit": "1 cell of CuMnAs(110) on 4 of TaB₂(0001), with [1-10] along [1-100], in 32.9 Å² and 78 atoms; the film is strained by −0.1% and −1.7% in the plane and +0.9% along its normal", "values": {"work_of_separation_J_per_m2": 3.56, "shortest_distance_across_A": 2.59, "contact_potential_eV": -0.77}, "standard_errors": {"work_of_separation_J_per_m2": 0.07, "contact_potential_eV": 0.22}, "definitions": {"work_of_separation_J_per_m2": "The energy to part the interface into two relaxed slabs, with the film still strained.", "shortest_distance_across_A": "The shortest distance between an atom of the substrate and one of the film.", "contact_potential_eV": "The film's work function less the substrate's, on the bare faces that join.", "standard_errors": "Rough allowances for tied endings, a field in a slab, charge in r²SCAN's bands or a semimetal's gap on the k-mesh. They aren't statistical, and leave out the method's own error."}, "search": ["the learned potential PET-MAD, with D3's dispersion, relaxed 32 placings of 4 pairs of endings, and has a work of separation of 3.90 J/m² for this one", "TaB₂ ends, before relaxing and in one cell of its face, in Ta, B₂ at 1.7 Å", "CuMnAs ends, before relaxing and in one cell of its face, in Cu₂, Mn₂As₂ at 1.3 Å, Cu₂ at 2.7 Å", "the potential has no spin, and was given Ti in place of Mn", "in the search, magnetic CuMnAs kept its bulk's structure throughout"], "other_endings": ["in the same DFT with CuMnAs ending in Mn₂As₂, Cu₂ at 1.3 Å, Mn₂As₂ at 2.7 Å, which ranks 0.27 J/m² behind: contact potential −0.33 eV and work of separation 3.41 J/m², with a bare work function of 4.58 eV for CuMnAs and As–Ta nearest across (its joined cell's furthest atom, of Ta, moved 0.16 Å)", "in the same DFT with TaB₂ ending in B₂, Ta at 1.7 Å, which ranks 0.72 J/m² behind: contact potential −2.18 eV and work of separation 2.93 J/m², with a bare work function of 6.33 eV for TaB₂ and Cu–B nearest across (its joined cell's furthest atom, of Mn, moved 1.79 Å; less sure, for a rearranged joined cell and the start of a reaction or of mixing)", "another pair of endings ties with the first, in this ranking or in the potential's alone, so its values could have come first"], "bonding": "shortest distance across 2.59 Å (Cu–Ta, the film's atom first); contacts within 1.17 times their covalent radii and 0.7 Å of both atoms' shortest: Cu–Ta 24.3 per nm² at 2.59–3.19 Å, Mn–Ta 24.3 per nm² at 2.89–3.52 Å, As–Ta 6.1 per nm² at 3.03 Å", "magnetism": ["bulk CuMnAs is antiferromagnetic, with 4.0 µB on Mn, which came lowest from 8 collinear starts in VASP's r²SCAN before it was relaxed, by 18 meV for each magnetic atom; longer and non-collinear orders weren't tried, and the real crystal's may differ", "in our DFT code's spheres, which differ from VASP's, its magnetic atoms nearest the interface have 3.7 µB on Mn, against 4.0 µB on Mn at the bare face; inside the slab they have 3.9 µB on Mn", "CuMnAs's cells are counted as magnetic ones, and its slab's moments needn't cancel", "with spins started as in the bulk, the joined cell has 0.0 µB, and its parts 0.0"], "moments_of_the_structures_atoms_bohr_magnetons": [-0.0, 0.0, -0.0, -0.0, 0.0, -0.0, -0.0, 0.0, 0.0, 0.0, -0.0, 0.07, 0.0, -0.0, -0.0, 0.0, -0.0, 0.0, -0.0, -0.0, 0.0, -0.0, 0.0, -0.06, -0.0, 0.0, 0.0, -0.0, 0.0, -0.0, 0.0, -0.0, -0.0, 0.0, -0.0, 0.06, 0.0, -0.0, 0.0, 0.0, -0.0, 0.0, 0.0, 0.0, -0.0, -0.0, 0.0, -0.08, 4.04, -4.04, 0.02, -0.02, 0.0, 0.0, 3.86, -3.86, 0.01, -0.01, 0.0, 0.0, 3.87, -3.87, 0.01, -0.01, -0.0, -0.0, 3.89, -3.89, 0.01, -0.01, -0.0, -0.0, 3.73, -3.73, 0.03, -0.03, -0.0, -0.0], "structure": {"cell_A": [[0.0, 5.338, 0.0], [-6.164, 0.0, 0.0], [0.0, 0.0, 38.4]], "symbols": "B B Ta B B Ta B B Ta B B Ta B B Ta B B Ta B B Ta B B Ta B B Ta B B Ta B B Ta B B Ta B B Ta B B Ta B B Ta B B Ta Mn Mn As As Cu Cu Mn Mn As As Cu Cu Mn Mn As As Cu Cu Mn Mn As As Cu Cu Mn Mn As As Cu Cu", "substrate_atoms": 48, "positions_from_the_learned_potential_A": [[-3.08, 1.78, 6.54], [-1.54, 0.89, 6.54], [-3.08, 5.34, 8.17], [-3.08, 1.78, 9.81], [-1.54, 0.89, 9.81], [-3.08, 0.0, 11.45], [-3.08, 1.78, 13.1], [-1.54, 0.89, 13.1], [-3.08, 0.0, 14.75], [-3.05, 1.77, 16.41], [-1.57, 0.9, 16.41], [-3.13, 5.34, 18.12], [-4.62, 4.45, 6.54], [-3.08, 3.56, 6.54], [-4.62, 2.67, 8.17], [-4.62, 4.45, 9.81], [-3.08, 3.56, 9.81], [-4.62, 2.67, 11.45], [-4.62, 4.45, 13.1], [-3.08, 3.56, 13.1], [-4.6, 2.67, 14.75], [-4.61, 4.46, 16.38], [-3.05, 3.57, 16.41], [-4.56, 2.67, 17.83], [-6.16, 1.78, 6.54], [-4.62, 0.89, 6.54], [-6.16, 5.34, 8.17], [-0.0, 1.78, 9.81], [-4.62, 0.89, 9.81], [0.0, 0.0, 11.45], [0.0, 1.78, 13.1], [-4.62, 0.89, 13.1], [-0.02, 5.34, 14.75], [-0.01, 1.79, 16.38], [-4.61, 0.88, 16.38], [-0.06, 0.0, 17.83], [-1.54, 4.45, 6.54], [-6.16, 3.56, 6.54], [-1.54, 2.67, 8.17], [-1.54, 4.45, 9.81], [-0.0, 3.56, 9.81], [-1.54, 2.67, 11.45], [-1.54, 4.45, 13.1], [0.0, 3.56, 13.1], [-1.55, 2.67, 14.75], [-1.57, 4.44, 16.41], [-0.01, 3.55, 16.38], [-1.49, 2.67, 18.12], [-3.29, 2.67, 31.86], [-1.32, 0.0, 31.86], [-0.85, 2.67, 31.86], [-3.76, 0.0, 31.86], [-5.39, 1.34, 30.51], [-5.39, 4.01, 30.51], [-3.29, 0.0, 29.16], [-1.32, 2.67, 29.16], [-0.85, 0.0, 29.16], [-3.76, 2.67, 29.16], [-5.39, 4.01, 27.81], [-5.39, 1.34, 27.81], [-3.29, 2.67, 26.47], [-1.32, 0.0, 26.47], [-0.85, 2.67, 26.47], [-3.76, 0.0, 26.47], [-5.39, 1.34, 25.12], [-5.39, 4.01, 25.12], [-3.29, 0.0, 23.77], [-1.32, 2.67, 23.77], [-0.85, 0.0, 23.77], [-3.76, 2.67, 23.77], [-5.39, 4.01, 22.42], [-5.39, 1.34, 22.42], [-3.29, 2.67, 21.07], [-1.32, 0.0, 21.07], [-0.85, 2.67, 21.07], [-3.76, 0.0, 21.07], [-5.39, 1.34, 19.73], [-5.39, 4.01, 19.73]], "relaxed_positions_A": [[-3.08, 1.78, 6.54], [-1.54, 0.89, 6.54], [-3.08, 5.34, 8.17], [-3.08, 1.78, 9.81], [-1.54, 0.89, 9.81], [-3.08, 0.0, 11.45], [-3.08, 1.78, 13.1], [-1.54, 0.89, 13.1], [-3.08, -0.0, 14.74], [-3.06, 1.77, 16.44], [-1.57, 0.89, 16.44], [-3.14, 5.34, 18.12], [-4.62, 4.45, 6.54], [-3.08, 3.56, 6.54], [-4.62, 2.67, 8.17], [-4.62, 4.45, 9.81], [-3.08, 3.56, 9.81], [-4.62, 2.67, 11.45], [-4.62, 4.45, 13.1], [-3.08, 3.56, 13.1], [-4.62, 2.67, 14.76], [-4.61, 4.45, 16.4], [-3.06, 3.56, 16.44], [-4.6, 2.67, 17.86], [-6.16, 1.78, 6.54], [-4.62, 0.89, 6.54], [-6.16, 5.34, 8.17], [-0.0, 1.78, 9.81], [-4.62, 0.89, 9.81], [0.0, 0.0, 11.45], [0.0, 1.78, 13.1], [-4.62, 0.89, 13.1], [-0.01, 5.34, 14.76], [-0.02, 1.79, 16.4], [-4.61, 0.88, 16.4], [-0.03, -0.0, 17.86], [-1.54, 4.45, 6.54], [-6.16, 3.56, 6.54], [-1.54, 2.67, 8.17], [-1.54, 4.45, 9.81], [-0.0, 3.56, 9.81], [-1.54, 2.67, 11.45], [-1.54, 4.45, 13.1], [0.0, 3.56, 13.1], [-1.54, 2.67, 14.74], [-1.57, 4.44, 16.44], [-0.02, 3.55, 16.4], [-1.48, 2.67, 18.12], [-3.3, 2.67, 31.82], [-1.32, 0.0, 31.82], [-0.85, 2.67, 31.82], [-3.76, 0.0, 31.82], [-5.39, 1.33, 30.47], [-5.39, 4.0, 30.47], [-3.3, 0.0, 29.12], [-1.32, 2.67, 29.12], [-0.85, 0.0, 29.12], [-3.76, 2.67, 29.12], [-5.39, 4.0, 27.77], [-5.39, 1.33, 27.77], [-3.3, 2.67, 26.43], [-1.32, 0.0, 26.43], [-0.85, 2.67, 26.43], [-3.76, 0.0, 26.43], [-5.39, 1.33, 25.08], [-5.39, 4.0, 25.08], [-3.31, 0.0, 23.75], [-1.31, 2.67, 23.75], [-0.85, 0.0, 23.74], [-3.77, 2.67, 23.74], [-5.39, 4.0, 22.43], [-5.39, 1.34, 22.44], [-3.24, 2.67, 20.42], [-1.38, -0.0, 20.42], [-0.91, 2.67, 21.1], [-3.71, -0.0, 21.1], [-5.39, 1.33, 19.93], [-5.39, 4.0, 19.93]], "largest_force_eV_per_A": 0.066}, "run_times": ["structure search with the learned potential PET-MAD and D3 (78 atoms): 198 s on 16 vCPUs (AMD EPYC).", "r²SCAN+rVV10 relaxation of a slab in our DFT code, 8 runs (30 to 78 atoms): 57 to 2,482 s each on 16 vCPUs (Intel Xeon).", "r²SCAN+rVV10 single point of a slab in our DFT code, 7 runs (30 to 78 atoms): 35 to 627 s each on 16 vCPUs (Intel Xeon)."]}